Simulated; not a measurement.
{"formula": "SrVHTeO6", "space_group": "P2_1/c", "property": "effective masses", "method": {"name": "r²SCAN without spin–orbit coupling or phonons, as the bare bands' conductivity masses, averaged over each edge's carriers at 300 K", "program": "The DFT code and BoltzTraP2 26.3.1"}, "notes": ["A carrier's mass is the harmonic mean over directions.", "The distance to the next band is the least at one k-point, among the states within 0.1 eV of the edge.", "Values are capped at 50 mₑ. A heavier mass is only rough, and the interpolation's noise can make it far too light.", "Coordinates of k are in the reciprocal axes of the conventional cell.", "The remaining notes are on the crystal's structure and ground state.", "In our tests on thirteen oxides of pentavalent V, the gap in r²SCAN was from 13% narrower than the measured one to 30% wider, and more often wider."], "caution": "Some of these results are doubtful; see the notes after them.", "values": {"electron_mass_mₑ": 4.6, "electron_masses_by_direction_mₑ": {"along b": 1.7, "along c": 22, "normal to the bc plane": 36}, "electron_density_of_states_mass_mₑ": 8.8, "effective_density_of_conduction_states_at_300_K_per_cm3": 6.5e+20, "conduction_bottom_at": "zone-boundary point k = (0, 0.5, 0.5)", "distance_to_the_next_conduction_band_eV": 0.0, "hole_mass_mₑ": 7.3, "hole_masses_by_direction_mₑ": {"along b": 3.2, "at 28° from the normal to the bc plane": 12, "along [10−1]": "over 50"}, "hole_density_of_states_mass_mₑ": 13, "effective_density_of_valence_states_at_300_K_per_cm3": 1.2e+21, "valence_top_at": "near k = (0, 0.41, 0)", "distance_to_the_next_valence_band_eV": 0.0}, "structure": {"cell": {"a": 7.011, "b": 6.848, "c": 12.049, "beta": 101.08}, "sites": [["Sr", "4e", 0.0958, 0.0201, 0.3377], ["V", "4e", 0.3429, 0.1605, 0.6407], ["H", "4e", 0.0844, 0.5409, 0.4075], ["Te", "4e", 0.3055, 0.6592, 0.5784], ["O", "4e", 0.0855, 0.6377, 0.641], ["O", "4e", 0.1648, 0.661, 0.4224], ["O", "4e", 0.2109, 0.1922, 0.7399], ["O", "4e", 0.22, 0.5178, 0.0516], ["O", "4e", 0.3487, 0.1239, 0.0591], ["O", "4e", 0.4371, 0.5751, 0.8024]], "relaxed_in": "r²SCAN", "starting_structure": "a calculated one from the Materials Cloud three-dimensional crystals database, as copied in the data set Massive Atomic Diversity"}, "ground_state": {"method": "r²SCAN", "program": "dft", "energy_above_hull_meV_per_atom": 0, "magnetic_order": "none"}, "notes_on_the_results": {"notes": ["Two bands meet at the conduction bottom, to within 5 meV.", "Holes, whose edge lies at a point near k = (0, 0.41, 0): 3.18 mₑ along b, 12.5 at 28° from the normal to the bc plane and 65 along [10−1], with a harmonic mean of 7.32. Their density-of-states mass, with all bands and valleys, is 13.1 mₑ. At the edge's own wavevector, the next band lies 0.04 eV lower. Among the states within 0.1 eV of the edge, that vertical distance falls to zero."], "on_the_method": {"known_error": "We have no test on bands as narrow as its electrons' and holes', whose masses depend strongly on the functional, and whose real carriers often hop as small polarons."}}, "run_times": {"this_property": ["r²SCAN single point with band energies, 5 runs (40 atoms, 18 k-points): from 15 s (bands at 32 k-points) to 88 s (bands at 258 k-points) on 16 vCPUs (AMD EPYC), summing to 5.2 min.", "r²SCAN single point with band energies (40 atoms, 18 k-points, bands at 1 k-point): 18 s on 4 vCPUs (AMD EPYC).", "BoltzTraP2, band interpolation and Boltzmann transport (40 atoms, 14 bands, 474 irreducible k-points): 5 s on 4 vCPUs (AMD EPYC).", "Together these used 86 vCPU-minutes."]}}